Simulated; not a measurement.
{"formula": "Sc5AlSb2", "space_group": "I4/mcm", "property": "relaxed structure and formation energy", "method": {"name": "r²SCAN", "program": "dft", "known_error": "On compounds other than oxides and halides in our tests, it missed measured formation enthalpies by 0.06 eV per atom and volumes by 1.6% on average. Its competing phases and elements may have used any of our builds. Put on one zero, their energies agreed within 0.13 meV per atom in nine of ten, but about one magnetic run in fifty ended in another state."}, "notes": ["A learned potential took the relaxation's first steps, and DFT finished it. No distortion of lower symmetry was looked for, except any that an order of spins or orbitals brings, so the crystal may be unstable against one.", "The values with spin–orbit coupling rest on a further run, with no atom moved and the spins started along c. All the others leave it out.", "The hull is built from a list of measured and predicted phases of these elements, in the same method. Most of those were relaxed by a learned potential and then loosely by DFT, which in a few left the potential's cell as it was.", "In our tests the cohesive energies of 22 transition metals missed by 0.4 eV per atom on average, and a compound carries its elements' errors in proportion.", "The states at the Fermi level are averaged over about 0.1 eV.", "A label such as Sc1 counts that element's sites, in the structure's order.", "The formation energy is relative to hcp Sc (ferromagnetic in r²SCAN, unlike the real metal; the moments lower that metal by about 40 meV per Sc atom), fcc Al and rhombohedral Sb.", "Our list of phases has no other structure of this formula, so none was compared.", "r²SCAN can give a metal moments that are too large, or that the real one lacks, and can choose the wrong order."], "structure": {"cell": {"a": 11.205, "c": 5.677}, "sites": [["Sc", "4b", 0, 0.5, 0.25], ["Sc", "16k", 0.0781, 0.2148, 0], ["Al", "4a", 0, 0, 0.25], ["Sb", "8h", 0.161, 0.661, 0]], "relaxed_in": "r²SCAN", "before_relaxation": {"source": "a guess, made by putting other elements into another crystal's structure, and relaxing or resizing it with learned potentials", "space_group": "I4/mcm", "cell": {"a": 11.144, "c": 5.7}, "sites": [["Sc", "4b", 0, 0.5, 0.25], ["Sc", "16k", 0.0766, 0.2147, 0], ["Al", "4a", 0, 0, 0.25], ["Sb", "8h", 0.1622, 0.6622, 0]]}}, "values": {"formation_energy_eV_per_atom": -0.797, "energy_above_hull_meV_per_atom": 0, "cohesive_energy_eV_per_atom": 4.4, "band_gap_eV": 0.0, "states_at_fermi_level_per_eV_per_atom": 0.67, "unenhanced_sommerfeld_coefficient_mJ_per_K2_per_mol_of_atoms": 1.57, "density_g_per_cm3": 4.62, "volume_Å3_per_atom": 22.27, "magnetic_order": "ferromagnetic", "kind_of_order_is_decided_in_this_method": true, "net_moment_μB_per_formula_unit": 3.83, "formation_energy_with_spin_orbit_eV_per_atom": -0.796, "band_gap_with_spin_orbit_eV": 0.0, "states_at_fermi_level_with_spin_orbit_per_eV_per_atom": 0.67, "dimensions_of_bonding": 3, "is_polar": false, "nearest_neighbours_Å": {"Al–Al": 2.84, "Sc–Sc": 2.84, "Sc–Sb": 2.92, "Sc–Al": 2.93}, "neighbours": {"Sc1": "10 Sc (2 at 2.84 and 8 at 3.60 Å) and 4 Sb at 2.92 Å", "Sc2": "2 Al at 2.93 Å, 4 Sb (1 at 2.99, 1 at 3.02 and 2 at 3.29 Å) and 9 Sc at 3.28 to 3.62 Å", "Al": "2 Al at 2.84 Å and 8 Sc at 2.93 Å", "Sb": "10 Sc at 2.92 to 3.29 Å"}, "lowest_mixture_of_other_formulas": [{"formula": "Sc2Sb", "space_group": "P4/nmm", "share_of_atoms": 0.75, "formation_energy_eV_per_atom": -0.899, "structure_is_from": "the Materials Project"}, {"formula": "ScAl", "space_group": "Pbam", "share_of_atoms": 0.25, "formation_energy_eV_per_atom": -0.479, "structure_is_from": "OQMD"}], "energy_above_that_mixture_meV_per_atom": -2}, "notes_on_the_results": {"notes": ["The relaxed crystal is itself among the listed phases, one built by analogy with a form of Ti₅AlSb₂."]}, "run_times": {"relaxation_and_ground_state": ["The learned potential PET-MAD, first guess at the structure, which DFT may not use (16 atoms): 11 s on 4 vCPUs (AMD EPYC).", "r²SCAN single point, 2 runs (16 atoms): 18 s (160 k-points, light settings) and 19 s (24 k-points, spin-polarised) on 4 vCPUs (AMD EPYC).", "r²SCAN single point, 11 runs (spin-polarised): from 15 s (16 atoms, 160 k-points, light settings) to 58 s (32 atoms, 160 k-points) on 16 vCPUs (AMD EPYC), summing to 4.8 min.", "r²SCAN relaxation, 2 runs (spin-polarised): 28 s (16 atoms, 160 k-points, 5 steps) and 39 s (32 atoms, 72 k-points, 4 steps) on 16 vCPUs (AMD EPYC).", "r²SCAN single point, 3 runs (16 atoms, 160 k-points, spin-polarised, light settings): 67 s to 1.9 min each on 16 vCPUs (AMD EPYC), summing to 4.2 min.", "r²SCAN single point with band energies (16 atoms, 320 k-points, bands at 82 k-points, spin-polarised): 48 s on 16 vCPUs (AMD EPYC).", "r²SCAN single point with density of states (16 atoms, 81 k-points, 648-point k-mesh for the density of states, spin-polarised): 21 s on 16 vCPUs (AMD EPYC).", "r²SCAN+SOC single point with density of states (16 atoms, 81 k-points, 648-point k-mesh for the density of states): 69 s on 16 vCPUs (AMD EPYC).", "Together these used 3.4 vCPU-hours."]}}